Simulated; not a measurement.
{"material": "amorphous Dy₀.₇Zr₀.₃O₁.₄₁N₀.₁₆ on InSb", "family": "amorphous insulators on silicon, germanium and other cubic channels", "design": {"channel": "InSb", "host": "Dy", "guest": "Zr", "share": 0.3, "nitrogen": 0.1}, "what": "one periodic stack of amorphous Dy₀.₇Zr₀.₃O₁.₄₁N₀.₁₆ and InSb(001), with two interfaces", "formula": "Dy47In48Zr20N11O106Sb40", "method": "A stack is periodic, with two abrupt interfaces on InSb(001), and has no native oxide, interlayer, hydrogen or fixed charge. Both of the channel's faces end in In. The insulator has just enough extra anions to take the electrons of the faces' cut bonds. The insulator was melted and quenched between the faces by the learned potential PET-MAD, with every mass set to 25 u, under restraints that keep the channel whole, its back bonds free of anions, the anions apart and the film unpolarised. Then r²SCAN relaxed it for up to about eight steps at one k-point, with the channel's inner planes held, and lined up the two sides by the potentials at their atoms. The insulator's edges are medians over 6 cells of the glass alone, which PET-MAD quenched and r²SCAN relaxed. They are from PBE0 with 1/ε∞ of exact exchange, in one snapshot of PET-MAD's zero-point and 300 K vibrations. The channel's edges are HSE06's at r²SCAN's lattice, with the valence edge raised as spin–orbit coupling raises r²SCAN's. The code is our DFT code, but for the channel's lattice and spin–orbit shift and the glass's ε∞, which are VASP's.", "check_against_measurements": {"summary": "This method failed its check, against internal photoemission from one group on 12 channels and photoemission from seven groups on silicon. Between channels, a change in the insulator's conduction edge over the channel's valence edge was 0.68 eV off (root mean square), where 0.5 was allowed and predicting no change gives 0.70. A change of insulator was 0.69 eV off for electrons, against 0.64, and 0.87 for holes, against 0.92. Without silica, both were about twice as far off as predicting no change. Against internal photoemission, the conduction edges of insulators other than silica lay 0.5 eV too low on silicon, on average, and 0.5 eV too high on germanium. Barriers for holes were 0.7 eV too high on average, and Al₂O₃'s and HfO₂'s on silicon 0.9 to 2.3 eV too high. Nine of the alloy channels weren't compared, SiGe among them. The channel's gap, which the barrier for electrons subtracts, is unchecked, as are the density, the permittivity and the bonds.", "properties": {}}, "known_limit": "Where our DFT code holds a lanthanide's 4f shell in the core, it uses pslibrary's PAW files with an added f projector. That projector was set by agreement with VASP, so a repeat in VASP isn't wholly independent.", "caveats": ["The potential feels no long-range field, and it sets where the ions near the interface end up, and so the interface's dipole. Melting eight pairs again in r²SCAN moved their mean barriers by up to 0.7 eV, and the standard errors leave that out.", "A stack has a gap if r²SCAN gives it over 0.3 eV at its one k-point. The others are averaged in, and the mean is unsound if they are the majority.", "The learned potential treated Dy as Y. DFT has Dy with its 4f shell in the core, so the edges leave out any 4f levels.", "By our own rule, a cell is partly crystallised if its cations' strongest Bragg peak is over half a perfect crystal's. Glassy ones have 0.15 to 0.4 of it, and some lie between.", "The hybrid's gaps of these glasses can miss those of real films by about 2 eV either way. Silica's is 9.9 eV against a measured 8.9 (Afanas'ev and Stesmans, 2000)."], "caution": "Some of these results are doubtful; see the notes after them.", "this_stack": {"electron_barrier_ev": 2.957, "hole_barrier_ev": 1.652, "r2scan_gap_at_one_k_point_ev": 0.978}, "mean_of_all_stacks": {"electron_barrier_ev": 2.885, "hole_barrier_ev": 1.721, "percent_with_a_gap": 80.0}, "partly_crystallised": false, "strongest_bragg_peak_of_the_cations": 0.284, "mean_atom_of_the_channel_faces": {"bonds_to_insulator_anions": 2.25, "bonds_to_insulator_cations": 0.188, "bonds_along_the_face": 0.0, "share_with_under_four_bonds": 0.0}, "largest_force_left_ev_angstrom": 0.082, "quench_ps": 13.8, "structure_from_learned_potential": {"lattice_angstrom": [[13.113, 0.0, 0.0], [0.0, 13.113, 0.0], [0.0, 0.0, 34.472]], "sites_fractional": [["In", 1.0, 0.0223, 0.4864], ["In", 0.2222, 0.2314, 0.4762], ["In", 0.9721, 0.4852, 0.4923], ["In", 0.2757, 0.7805, 0.4794], ["In", 0.4807, 0.0043, 0.4661], ["In", 0.7634, 0.2856, 0.4751], ["In", 0.4773, 0.5129, 0.4776], ["In", 0.8057, 0.7745, 0.4561], ["Sb", 0.1185, 0.3893, 0.4354], ["Sb", 0.3638, 0.1392, 0.4233], ["Sb", 0.1226, 0.8863, 0.4351], ["Sb", 0.3715, 0.6402, 0.4262], ["Sb", 0.6164, 0.3918, 0.4311], ["Sb", 0.878, 0.1382, 0.4326], ["Sb", 0.6322, 0.8849, 0.4253], ["Sb", 0.9002, 0.6073, 0.4251], ["In", 0.0051, 0.2562, 0.3825], ["In", 0.2442, 0.9961, 0.3808], ["In", 0.0126, 0.758, 0.3814], ["In", 0.2493, 0.5017, 0.3819], ["In", 0.5063, 0.2585, 0.3803], ["In", 0.7602, 0.0122, 0.3805], ["In", 0.5057, 0.7546, 0.3794], ["In", 0.7503, 0.5023, 0.3803], ["Sb", 0.125, 0.125, 0.3328], ["Sb", 0.375, 0.375, 0.3328], ["Sb", 0.125, 0.625, 0.3328], ["Sb", 0.375, 0.875, 0.3328], ["Sb", 0.625, 0.125, 0.3328], ["Sb", 0.875, 0.375, 0.3328], ["Sb", 0.625, 0.625, 0.3328], ["Sb", 0.875, 0.875, 0.3328], ["In", 0.0, 0.0, 0.2853], ["In", 0.25, 0.25, 0.2853], ["In", 0.0, 0.5, 0.2853], ["In", 0.25, 0.75, 0.2853], ["In", 0.5, 0.0, 0.2853], ["In", 0.75, 0.25, 0.2853], ["In", 0.5, 0.5, 0.2853], ["In", 0.75, 0.75, 0.2853], ["Sb", 0.125, 0.375, 0.2377], ["Sb", 0.375, 0.125, 0.2377], ["Sb", 0.125, 0.875, 0.2377], ["Sb", 0.375, 0.625, 0.2377], ["Sb", 0.625, 0.375, 0.2377], ["Sb", 0.875, 0.125, 0.2377], ["Sb", 0.625, 0.875, 0.2377], ["Sb", 0.875, 0.625, 0.2377], ["In", 0.0, 0.25, 0.1902], ["In", 0.25, 0.0, 0.1902], ["In", 0.0, 0.75, 0.1902], ["In", 0.25, 0.5, 0.1902], ["In", 0.5, 0.25, 0.1902], ["In", 0.75, 0.0, 0.1902], ["In", 0.5, 0.75, 0.1902], ["In", 0.75, 0.5, 0.1902], ["Sb", 0.125, 0.125, 0.1426], ["Sb", 0.375, 0.375, 0.1426], ["Sb", 0.125, 0.625, 0.1426], ["Sb", 0.375, 0.875, 0.1426], ["Sb", 0.625, 0.125, 0.1426], ["Sb", 0.875, 0.375, 0.1426], ["Sb", 0.625, 0.625, 0.1426], ["Sb", 0.875, 0.875, 0.1426], ["In", 0.9947, 0.0034, 0.0934], ["In", 0.2471, 0.253, 0.0972], ["In", 0.9969, 0.5036, 0.0973], ["In", 0.2541, 0.7473, 0.0918], ["In", 0.5033, 0.9969, 0.0975], ["In", 0.7527, 0.246, 0.0903], ["In", 0.4958, 0.5049, 0.0922], ["In", 0.7541, 0.7464, 0.0971], ["Sb", 0.106, 0.3637, 0.0528], ["Sb", 0.3886, 0.1364, 0.0533], ["Sb", 0.1278, 0.8832, 0.046], ["Sb", 0.3785, 0.6273, 0.0368], ["Sb", 0.6232, 0.3811, 0.0425], ["Sb", 0.8784, 0.1179, 0.0369], ["Sb", 0.6282, 0.8695, 0.0505], ["Sb", 0.8838, 0.6335, 0.0498], ["In", 0.0227, 0.2344, 0.9909], ["In", 0.2312, 0.0515, 0.0105], ["In", 0.0132, 0.7525, 0.9969], ["In", 0.2476, 0.4676, 0.0075], ["In", 0.4715, 0.2787, 0.9988], ["In", 0.7654, 0.9597, 0.997], ["In", 0.5453, 0.7364, 0.994], ["In", 0.7477, 0.5201, 0.0019], ["Zr", 0.7853, 0.3615, 0.5635], ["O", 0.4605, 0.1262, 0.832], ["O", 0.8694, 0.6894, 0.877], ["O", 0.8077, 0.3038, 0.679], ["O", 0.0634, 0.2364, 0.8249], ["Dy", 0.7109, 0.3269, 0.8328], ["O", 0.826, 0.9032, 0.5798], ["O", 0.884, 0.8923, 0.4866], ["O", 0.8766, 0.6966, 0.7447], ["Dy", 0.0192, 0.3943, 0.8423], ["Zr", 0.998, 0.9875, 0.6713], ["Dy", 0.4202, 0.2822, 0.549], ["O", 0.4338, 0.8091, 0.7512], ["Dy", 0.2788, 0.9778, 0.6437], ["O", 0.4994, 0.7318, 0.6817], ["O", 0.6939, 0.0743, 0.5972], ["Dy", 0.6124, 0.3325, 0.7352], ["O", 0.6225, 0.4267, 0.6842], ["O", 0.7268, 0.242, 0.9212], ["O", 0.9562, 0.3326, 0.9496], ["N", 0.9075, 0.1002, 0.6466], ["O", 0.7092, 0.1475, 0.8392], ["O", 0.1147, 0.7257, 0.5916], ["Zr", 0.77, 0.9149, 0.527], ["O", 0.0494, 0.7097, 0.8091], ["Dy", 0.4884, 0.0141, 0.959], ["O", 0.9718, 0.4535, 0.7852], ["Dy", 0.1094, 0.8914, 0.5728], ["Dy", 0.7926, 0.8504, 0.7329], ["Dy", 0.1694, 0.2308, 0.6764], ["O", 0.7839, 0.0658, 0.5242], ["Dy", 0.577, 0.7784, 0.7885], ["O", 0.1986, 0.4637, 0.7394], ["O", 0.3557, 0.3606, 0.907], ["O", 0.6155, 0.9348, 0.5308], ["Dy", 0.6262, 0.1151, 0.5408], ["O", 0.4845, 0.8337, 0.9516], ["O", 0.3049, 0.2975, 0.8281], ["O", 0.2501, 0.5281, 0.5828], ["Dy", 0.1407, 0.1517, 0.5634], ["Dy", 0.5484, 0.2963, 0.6368], ["N", 0.2885, 0.1637, 0.8997], ["Dy", 0.37, 0.9535, 0.5491], ["O", 0.0848, 0.073, 0.704], ["O", 0.2395, 0.0607, 0.8175], ["O", 0.0705, 0.6411, 0.7251], ["Zr", 0.0204, 0.776, 0.7561], ["O", 0.5324, 0.3327, 0.842], ["Dy", 0.3498, 0.3986, 0.7255], ["O", 0.154, 0.4362, 0.9576], ["Zr", 0.4344, 0.1544, 0.7081], ["O", 0.2458, 0.3894, 0.6688], ["O", 0.4127, 0.8744, 0.49], ["Dy", 0.5669, 0.5484, 0.5822], ["O", 0.3786, 0.4202, 0.5121], ["O", 0.5151, 0.1809, 0.5897], ["Dy", 0.2853, 0.7023, 0.5739], ["Dy", 0.5284, 0.8963, 0.7085], ["N", 0.5746, 0.1334, 0.6732], ["O", 0.8779, 0.2434, 0.5779], ["O", 0.9782, 0.024, 0.8215], ["O", 0.7808, 0.7722, 0.6785], ["N", 0.0372, 0.3556, 0.6887], ["Dy", 0.7737, 0.5718, 0.7634], ["O", 0.2883, 0.8614, 0.8144], ["O", 0.0003, 0.5082, 0.8908], ["O", 0.8796, 0.3062, 0.864], ["Dy", 0.3125, 0.8127, 0.9216], ["O", 0.4188, 0.8064, 0.8764], ["Dy", 0.6087, 0.0516, 0.8], ["O", 0.4537, 0.305, 0.6885], ["Dy", 0.7278, 0.6042, 0.8608], ["Zr", 0.1995, 0.0516, 0.9251], ["N", 0.8367, 0.5084, 0.9511], ["O", 0.0854, 0.4729, 0.536], ["O", 0.2482, 0.9357, 0.888], ["O", 0.2321, 0.0201, 0.5807], ["O", 0.0808, 0.9562, 0.9499], ["O", 0.6801, 0.2734, 0.5294], ["O", 0.6608, 0.9965, 0.9546], ["Zr", 0.5654, 0.0474, 0.6259], ["O", 0.922, 0.6013, 0.5306], ["O", 0.2965, 0.8102, 0.625], ["N", 0.4794, 0.4022, 0.7695], ["O", 0.8576, 0.3829, 0.5084], ["O", 0.6287, 0.7233, 0.5813], ["O", 0.3811, 0.5243, 0.8486], ["Dy", 0.9081, 0.3493, 0.7362], ["Dy", 0.3442, 0.5001, 0.6353], ["O", 0.6816, 0.3648, 0.6095], ["O", 0.6816, 0.6616, 0.984], ["O", 0.4941, 0.6485, 0.8112], ["Dy", 0.0112, 0.5916, 0.5878], ["O", 0.8763, 0.9877, 0.7122], ["Zr", 0.002, 0.4997, 0.9467], ["O", 0.6637, 0.5071, 0.8132], ["O", 0.7511, 0.3674, 0.7685], ["O", 0.4631, 0.0933, 0.5192], ["O", 0.0131, 0.022, 0.5519], ["O", 0.4287, 0.5347, 0.6956], ["Zr", 0.9563, 0.9338, 0.9231], ["O", 0.4287, 0.9708, 0.6118], ["Zr", 0.2766, 0.4208, 0.8605], ["O", 0.2435, 0.6079, 0.6697], ["Zr", 0.8178, 0.3573, 0.9175], ["O", 0.1101, 0.9251, 0.6356], ["O", 0.6014, 0.8991, 0.6452], ["Dy", 0.1253, 0.5659, 0.78], ["Dy", 0.1468, 0.747, 0.66], ["O", 0.7355, 0.7556, 0.5133], ["Dy", 0.909, 0.6629, 0.6814], ["N", 0.6452, 0.9173, 0.753], ["Dy", 0.4756, 0.7908, 0.6207], ["O", 0.4334, 0.6255, 0.6094], ["Zr", 0.5717, 0.5932, 0.6883], ["O", 0.1021, 0.2179, 0.6201], ["O", 0.5422, 0.9097, 0.8279], ["Dy", 0.9482, 0.2823, 0.636], ["Zr", 0.2364, 0.4875, 0.5291], ["O", 0.3072, 0.1341, 0.6687], ["O", 0.2717, 0.6524, 0.7752], ["O", 0.3115, 0.9795, 0.9617], ["O", 0.8833, 0.0631, 0.9104], ["Zr", 0.7597, 0.4484, 0.6537], ["N", 0.1631, 0.1681, 0.9702], ["O", 0.3993, 0.0009, 0.7178], ["O", 0.2607, 0.2581, 0.5388], ["Dy", 0.3862, 0.9721, 0.849], ["Dy", 0.981, 0.0404, 0.7607], ["N", 0.0097, 0.6618, 0.948], ["O", 0.4279, 0.798, 0.5605], ["O", 0.6378, 0.6321, 0.7374], ["O", 0.1579, 0.5002, 0.8377], ["Zr", 0.7906, 0.6442, 0.5535], ["Dy", 0.3348, 0.6992, 0.8319], ["O", 0.1582, 0.3291, 0.886], ["O", 0.8749, 0.4299, 0.6117], ["Dy", 0.4514, 0.2208, 0.8901], ["O", 0.1183, 0.1312, 0.4994], ["O", 0.0404, 0.5851, 0.6506], ["N", 0.8596, 0.6751, 0.6041], ["O", 0.7351, 0.4414, 0.8799], ["O", 0.2188, 0.71, 0.8849], ["O", 0.3395, 0.2355, 0.748], ["O", 0.0971, 0.0845, 0.8805], ["Zr", 0.4421, 0.251, 0.7945], ["Dy", 0.8115, 0.6903, 0.9404], ["Dy", 0.7408, 0.8021, 0.6212], ["O", 0.2343, 0.8431, 0.5353], ["Dy", 0.5553, 0.771, 0.5224], ["O", 0.4555, 0.398, 0.5971], ["Zr", 0.2362, 0.2974, 0.9378], ["O", 0.0024, 0.8203, 0.6929], ["Dy", 0.5831, 0.8499, 0.8914], ["Dy", 0.7956, 0.1317, 0.6939], ["O", 0.0019, 0.8541, 0.8761], ["Zr", 0.1981, 0.1848, 0.8471], ["O", 0.2571, 0.6298, 0.5139], ["Dy", 0.051, 0.676, 0.8785], ["O", 0.5111, 0.0177, 0.8987], ["O", 0.2477, 0.8198, 0.7041], ["Dy", 0.8629, 0.0779, 0.5839], ["O", 0.6684, 0.7079, 0.9028], ["Zr", 0.125, 0.4864, 0.6882], ["Dy", 0.9482, 0.1462, 0.8585], ["O", 0.9077, 0.8734, 0.7785], ["O", 0.8679, 0.8543, 0.9633], ["O", 0.7351, 0.7172, 0.8102], ["O", 0.6603, 0.5768, 0.6403], ["Zr", 0.5101, 0.4929, 0.8151], ["N", 0.547, 0.1809, 0.7588], ["O", 0.8907, 0.1817, 0.7431], ["O", 0.3298, 0.3415, 0.9859], ["O", 0.4886, 0.185, 0.9513], ["Dy", 0.7136, 0.079, 0.9003], ["Dy", 0.3434, 0.6836, 0.7191], ["O", 0.5319, 0.6029, 0.5221], ["Dy", 0.2847, 0.9114, 0.7542], ["O", 0.7206, 0.5102, 0.5562], ["Dy", 0.847, 0.8291, 0.8379], ["Dy", 0.1295, 0.9324, 0.8354], ["O", 0.1096, 0.9078, 0.7683], ["O", 0.8291, 0.5156, 0.702], ["O", 0.7405, 0.9196, 0.8725]]}, "structure_after_r2scan": {"lattice_angstrom": [[13.113, 0.0, 0.0], [0.0, 13.113, 0.0], [0.0, 0.0, 34.472]], "sites_fractional": [["In", 0.9977, 0.0172, 0.4872], ["In", 0.2225, 0.2243, 0.477], ["In", 0.9727, 0.4819, 0.4923], ["In", 0.2746, 0.7761, 0.4808], ["In", 0.492, 0.9911, 0.4705], ["In", 0.7636, 0.2823, 0.4757], ["In", 0.4751, 0.5065, 0.4786], ["In", 0.802, 0.7718, 0.4553], ["Sb", 0.1194, 0.3828, 0.4355], ["Sb", 0.3706, 0.1293, 0.4269], ["Sb", 0.1231, 0.8836, 0.4355], ["Sb", 0.3705, 0.6362, 0.4268], ["Sb", 0.6163, 0.3882, 0.4312], ["Sb", 0.8782, 0.1359, 0.4331], ["Sb", 0.6334, 0.8814, 0.4226], ["Sb", 0.8996, 0.6065, 0.4249], ["In", 0.004, 0.2545, 0.3828], ["In", 0.2455, 0.9964, 0.3819], ["In", 0.012, 0.7573, 0.3817], ["In", 0.2475, 0.4992, 0.3826], ["In", 0.5029, 0.2546, 0.3814], ["In", 0.7606, 0.0134, 0.3803], ["In", 0.5023, 0.7508, 0.3794], ["In", 0.7488, 0.5017, 0.3807], ["Sb", 0.125, 0.125, 0.3328], ["Sb", 0.375, 0.375, 0.3328], ["Sb", 0.125, 0.625, 0.3328], ["Sb", 0.375, 0.875, 0.3328], ["Sb", 0.625, 0.125, 0.3328], ["Sb", 0.875, 0.375, 0.3328], ["Sb", 0.625, 0.625, 0.3328], ["Sb", 0.875, 0.875, 0.3328], ["In", 0.0, 0.0, 0.2853], ["In", 0.25, 0.25, 0.2853], ["In", 0.0, 0.5, 0.2853], ["In", 0.25, 0.75, 0.2853], ["In", 0.5, 0.0, 0.2853], ["In", 0.75, 0.25, 0.2853], ["In", 0.5, 0.5, 0.2853], ["In", 0.75, 0.75, 0.2853], ["Sb", 0.125, 0.375, 0.2377], ["Sb", 0.375, 0.125, 0.2377], ["Sb", 0.125, 0.875, 0.2377], ["Sb", 0.375, 0.625, 0.2377], ["Sb", 0.625, 0.375, 0.2377], ["Sb", 0.875, 0.125, 0.2377], ["Sb", 0.625, 0.875, 0.2377], ["Sb", 0.875, 0.625, 0.2377], ["In", 0.0, 0.25, 0.1902], ["In", 0.25, 0.0, 0.1902], ["In", 0.0, 0.75, 0.1902], ["In", 0.25, 0.5, 0.1902], ["In", 0.5, 0.25, 0.1902], ["In", 0.75, 0.0, 0.1902], ["In", 0.5, 0.75, 0.1902], ["In", 0.75, 0.5, 0.1902], ["Sb", 0.125, 0.125, 0.1426], ["Sb", 0.375, 0.375, 0.1426], ["Sb", 0.125, 0.625, 0.1426], ["Sb", 0.375, 0.875, 0.1426], ["Sb", 0.625, 0.125, 0.1426], ["Sb", 0.875, 0.375, 0.1426], ["Sb", 0.625, 0.625, 0.1426], ["Sb", 0.875, 0.875, 0.1426], ["In", 0.9955, 0.0012, 0.0928], ["In", 0.2476, 0.2525, 0.0972], ["In", 0.9985, 0.502, 0.0969], ["In", 0.254, 0.7471, 0.0915], ["In", 0.5044, 0.9958, 0.0965], ["In", 0.7525, 0.2447, 0.09], ["In", 0.4982, 0.5016, 0.092], ["In", 0.7537, 0.7467, 0.0969], ["Sb", 0.105, 0.3596, 0.052], ["Sb", 0.3852, 0.1328, 0.0529], ["Sb", 0.1258, 0.8788, 0.0451], ["Sb", 0.3779, 0.6221, 0.037], ["Sb", 0.6223, 0.3762, 0.0417], ["Sb", 0.8767, 0.115, 0.0364], ["Sb", 0.6255, 0.8651, 0.0494], ["Sb", 0.8832, 0.6322, 0.0498], ["In", 0.0225, 0.2302, 0.9894], ["In", 0.2288, 0.0461, 0.0095], ["In", 0.0077, 0.7503, 0.9955], ["In", 0.2483, 0.4612, 0.0061], ["In", 0.4702, 0.2706, 0.9975], ["In", 0.7626, 0.9545, 0.9957], ["In", 0.5434, 0.7303, 0.9927], ["In", 0.7491, 0.5162, 0.0016], ["Zr", 0.7834, 0.3599, 0.5634], ["O", 0.4591, 0.1183, 0.8313], ["O", 0.8658, 0.6832, 0.8763], ["O", 0.8018, 0.2966, 0.6781], ["O", 0.0629, 0.2284, 0.8244], ["Dy", 0.7102, 0.3235, 0.8318], ["O", 0.816, 0.8978, 0.578], ["O", 0.8802, 0.8911, 0.4851], ["O", 0.8747, 0.6902, 0.7451], ["Dy", 0.0194, 0.3865, 0.8414], ["Zr", 0.9981, 0.9807, 0.6723], ["Dy", 0.4156, 0.2771, 0.5503], ["O", 0.43, 0.8066, 0.7517], ["Dy", 0.2805, 0.9747, 0.646], ["O", 0.4983, 0.7261, 0.6832], ["O", 0.6905, 0.0677, 0.5964], ["Dy", 0.6114, 0.3219, 0.7333], ["O", 0.6182, 0.4205, 0.6826], ["O", 0.7303, 0.2362, 0.9221], ["O", 0.9575, 0.3288, 0.9483], ["N", 0.9072, 0.0928, 0.6466], ["O", 0.7039, 0.1441, 0.8397], ["O", 0.1159, 0.7231, 0.5922], ["Zr", 0.7652, 0.9137, 0.5249], ["O", 0.0508, 0.7041, 0.8088], ["Dy", 0.4853, 0.008, 0.9581], ["O", 0.9718, 0.445, 0.7844], ["Dy", 0.11, 0.8887, 0.5744], ["Dy", 0.7901, 0.844, 0.7329], ["Dy", 0.1642, 0.2277, 0.6759], ["O", 0.7807, 0.0639, 0.5234], ["Dy", 0.5745, 0.7757, 0.7891], ["O", 0.1956, 0.4562, 0.7386], ["O", 0.3553, 0.3524, 0.9058], ["O", 0.6097, 0.9339, 0.5239], ["Dy", 0.6229, 0.1147, 0.5412], ["O", 0.4827, 0.8277, 0.9506], ["O", 0.3039, 0.2891, 0.8271], ["O", 0.252, 0.5268, 0.5834], ["Dy", 0.1383, 0.1458, 0.564], ["Dy", 0.5478, 0.292, 0.6367], ["N", 0.2871, 0.1569, 0.8989], ["Dy", 0.3676, 0.9492, 0.5503], ["O", 0.0841, 0.0675, 0.7044], ["O", 0.2381, 0.0526, 0.8168], ["O", 0.0667, 0.6344, 0.7247], ["Zr", 0.0187, 0.77, 0.7559], ["O", 0.5318, 0.3254, 0.8409], ["Dy", 0.3476, 0.3916, 0.7253], ["O", 0.1536, 0.4322, 0.9569], ["Zr", 0.4295, 0.1494, 0.7068], ["O", 0.2419, 0.3836, 0.6682], ["O", 0.4134, 0.8642, 0.4913], ["Dy", 0.5698, 0.5387, 0.5833], ["O", 0.3746, 0.4128, 0.5115], ["O", 0.5148, 0.1771, 0.5896], ["Dy", 0.2849, 0.6994, 0.5757], ["Dy", 0.5255, 0.8903, 0.7085], ["N", 0.5742, 0.1308, 0.6729], ["O", 0.8693, 0.2366, 0.5781], ["O", 0.973, 0.016, 0.8221], ["O", 0.7826, 0.7671, 0.6783], ["N", 0.033, 0.3506, 0.6879], ["Dy", 0.7705, 0.5644, 0.7633], ["O", 0.2846, 0.8526, 0.8139], ["O", 0.9988, 0.5032, 0.8895], ["O", 0.878, 0.3008, 0.8626], ["Dy", 0.3111, 0.8053, 0.9206], ["O", 0.4173, 0.7999, 0.8757], ["Dy", 0.6063, 0.047, 0.8007], ["O", 0.4504, 0.2992, 0.6877], ["Dy", 0.7239, 0.601, 0.8603], ["Zr", 0.1985, 0.0445, 0.9243], ["N", 0.8362, 0.5038, 0.9506], ["O", 0.0862, 0.4741, 0.5357], ["O", 0.2463, 0.9282, 0.8876], ["O", 0.2299, 0.0155, 0.5818], ["O", 0.079, 0.9506, 0.9496], ["O", 0.6781, 0.2713, 0.5285], ["O", 0.6583, 0.9865, 0.9524], ["Zr", 0.5636, 0.0426, 0.6264], ["O", 0.9225, 0.6007, 0.5291], ["O", 0.2978, 0.8048, 0.6271], ["N", 0.4811, 0.3943, 0.7682], ["O", 0.859, 0.3783, 0.5086], ["O", 0.6286, 0.7175, 0.5803], ["O", 0.3812, 0.5162, 0.848], ["Dy", 0.9051, 0.3433, 0.7359], ["Dy", 0.3434, 0.4948, 0.6361], ["O", 0.673, 0.3726, 0.6071], ["O", 0.6806, 0.6566, 0.9834], ["O", 0.494, 0.6421, 0.8111], ["Dy", 0.0109, 0.5918, 0.5874], ["O", 0.8738, 0.9812, 0.7125], ["Zr", 0.0022, 0.4953, 0.9452], ["O", 0.6632, 0.4997, 0.8127], ["O", 0.748, 0.3606, 0.7673], ["O", 0.4594, 0.0867, 0.5206], ["O", 0.0104, 0.0158, 0.552], ["O", 0.4259, 0.5283, 0.6957], ["Zr", 0.9552, 0.9261, 0.9225], ["O", 0.427, 0.967, 0.612], ["Zr", 0.2764, 0.4137, 0.8591], ["O", 0.2423, 0.6024, 0.6698], ["Zr", 0.8178, 0.3531, 0.9163], ["O", 0.1121, 0.9199, 0.6371], ["O", 0.6002, 0.8938, 0.6454], ["Dy", 0.1243, 0.5587, 0.7794], ["Dy", 0.1456, 0.7408, 0.6609], ["O", 0.7315, 0.7522, 0.5114], ["Dy", 0.9084, 0.6561, 0.6824], ["N", 0.6425, 0.9126, 0.753], ["Dy", 0.4738, 0.7857, 0.6223], ["O", 0.4375, 0.6193, 0.6112], ["Zr", 0.5693, 0.5866, 0.6881], ["O", 0.098, 0.2156, 0.6193], ["O", 0.539, 0.9041, 0.8281], ["Dy", 0.9435, 0.276, 0.6357], ["Zr", 0.2371, 0.4869, 0.5299], ["O", 0.3046, 0.1354, 0.6667], ["O", 0.2728, 0.6404, 0.7753], ["O", 0.3099, 0.9743, 0.9613], ["O", 0.8821, 0.0548, 0.91], ["Zr", 0.7571, 0.4444, 0.6537], ["N", 0.1626, 0.1626, 0.9695], ["O", 0.3906, 0.9921, 0.7111], ["O", 0.2572, 0.2501, 0.539], ["Dy", 0.3835, 0.9648, 0.8484], ["Dy", 0.9779, 0.0334, 0.7609], ["N", 0.008, 0.6577, 0.947], ["O", 0.4272, 0.7933, 0.5619], ["O", 0.6359, 0.6234, 0.737], ["O", 0.157, 0.4925, 0.8368], ["Zr", 0.7913, 0.6434, 0.5521], ["Dy", 0.3338, 0.6914, 0.8318], ["O", 0.1571, 0.3225, 0.8852], ["O", 0.8707, 0.4226, 0.6116], ["Dy", 0.4509, 0.2129, 0.8889], ["O", 0.1151, 0.1263, 0.4993], ["O", 0.0395, 0.5818, 0.6501], ["N", 0.8602, 0.6712, 0.603], ["O", 0.7332, 0.4365, 0.8794], ["O", 0.218, 0.7037, 0.884], ["O", 0.3388, 0.2287, 0.7474], ["O", 0.0971, 0.0764, 0.8794], ["Zr", 0.4424, 0.2437, 0.7938], ["Dy", 0.8096, 0.6837, 0.9395], ["Dy", 0.7396, 0.794, 0.621], ["O", 0.2343, 0.8394, 0.5366], ["Dy", 0.5517, 0.7622, 0.5234], ["O", 0.4517, 0.3913, 0.5973], ["Zr", 0.2354, 0.2909, 0.9363], ["O", 0.0016, 0.8145, 0.6934], ["Dy", 0.5807, 0.8464, 0.8914], ["Dy", 0.7937, 0.124, 0.6937], ["O", 0.0002, 0.8458, 0.8757], ["Zr", 0.1981, 0.1773, 0.8462], ["O", 0.2597, 0.6284, 0.5141], ["Dy", 0.0495, 0.6703, 0.8768], ["O", 0.5035, 0.0112, 0.8982], ["O", 0.2417, 0.8082, 0.7068], ["Dy", 0.8596, 0.071, 0.584], ["O", 0.6659, 0.7039, 0.9028], ["Zr", 0.1222, 0.4809, 0.6877], ["Dy", 0.9492, 0.1399, 0.8588], ["O", 0.9062, 0.8677, 0.7781], ["O", 0.868, 0.8476, 0.9636], ["O", 0.7324, 0.7124, 0.81], ["O", 0.662, 0.575, 0.6408], ["Zr", 0.5098, 0.4861, 0.8142], ["N", 0.5439, 0.1718, 0.7579], ["O", 0.8884, 0.1756, 0.7423], ["O", 0.3301, 0.336, 0.9845], ["O", 0.4903, 0.1783, 0.9501], ["Dy", 0.7146, 0.0752, 0.9], ["Dy", 0.3428, 0.6767, 0.7198], ["O", 0.5284, 0.5944, 0.5235], ["Dy", 0.2806, 0.9063, 0.7541], ["O", 0.7229, 0.5094, 0.554], ["Dy", 0.8448, 0.8243, 0.8375], ["Dy", 0.1279, 0.9244, 0.8349], ["O", 0.1066, 0.9029, 0.7685], ["O", 0.8266, 0.5088, 0.702], ["O", 0.7375, 0.9154, 0.8712]]}, "definitions": "The barrier for holes is the channel's valence edge less the insulator's, and that for electrons is the insulator's conduction edge less the channel's. By our own rule, the glass's valence edge passes over one filled level for every 20 anions, which in oxides usually puts it 0.2 to 0.7 eV under the highest, and with nitrogen can put it further. Its conduction edge passes over up to as many empty levels that are spread over fewer than ten atoms.", "notes_on_the_results": {"caveats": ["The channel has next to no gap in this calculation, and any that the real one has would lower the barrier for electrons."]}, "run_times": ["r²SCAN and HSE06 on the channel's crystal in our DFT code (8 atoms): 59 s on 16 vCPUs (AMD EPYC).", "melt, quench and vibrations of the glass with PET-MAD, 6 runs (103 atoms): 1,175 to 1,328 s each on 4 vCPUs (Intel Xeon).", "r²SCAN relaxation of the glass in our DFT code, 6 runs (103 atoms): 231 to 883 s each on 16 vCPUs (AMD EPYC, Intel Xeon).", "levels of the glass in our DFT code, once with HSE06 and twice with dielectric-dependent PBE0, 6 runs (103 atoms): 333 to 841 s each on 16 vCPUs (AMD EPYC, Intel Xeon).", "melt and quench of the insulator on the channel with PET-MAD, 10 runs (272 atoms): 705 to 1,383 s each on 16 vCPUs (AMD EPYC, Intel Xeon).", "r²SCAN relaxation of the stack in our DFT code, 10 runs (272 atoms): 564 to 2,180 s each on 16 vCPUs (Intel Xeon)."]}